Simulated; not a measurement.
{"formula": "Ca6Bi2AsP", "space_group": "P2_1/c", "property": "point defect", "of": {"defect": "Bi on P's site"}, "method": {"name": "r²SCAN+rVV10 supercell at one k-point, searched from several starting structures in PBEsol, corrected for its size, and set against HSE06's band edges", "program": "VASP 6.6.1, with our DFT code for the band edges and the permittivity, and pydefect 0.10.1 for the correction", "known_error": "This sort of defect wasn't checked systematically, but donors' levels deeper than 0.1 eV were 0.4 eV from measured ones on average, and anion vacancies' 0.6 eV, and localised holes were up to 0.8 eV too deep; formation energies were 0.5 eV off for Schottky and Frenkel pairs, nearly all in halides, and a like calculation of neutral oxygen vacancies was 0.8 eV off."}, "notes": ["Charges from +2 to −2 were calculated, in a supercell of 60 atoms whose images lie 10.9 Å apart. There, at one mean-value k-point, away from Γ, VASP relaxed 16 defect structures with PBEsol, and then, with r²SCAN+rVV10, the best at each charge that the defect held. A relaxation stops, often at its first step in the second functional, once it is predicted to gain under 4 meV more in the first or 8 meV in the second, and that gain is counted. One that runs out of steps may have up to 50 meV left. The size correction (after Kumagai and Oba) uses a static permittivity of 17 to 25 by axis.", "The remaining notes are on the crystal's structure and ground state.", "Without spin–orbit coupling, the gap in r²SCAN+rVV10 of a compound of Pb, Bi or Po can be far wider than the real one, as it is in PbTe and Bi₂Te₃.", "With spin–orbit coupling a gap in r²SCAN+rVV10 is usually too narrow, so it needn't be nearer the real one than the gap without."], "caution": "Some of these results are doubtful; see the notes after them.", "structure": {"cell": {"a": 7.514, "b": 7.875, "c": 13.065, "beta": 125.12}, "sites": [["Ca", "4e", 0.1447, 0.0444, 0.2525], ["Ca", "4e", 0.2504, 0.6944, 0.054], ["Ca", "4e", 0.3635, 0.1993, 0.0547], ["Bi", "4e", 0.2678, 0.0653, 0.7499], ["As", "2a", 0, 0, 0], ["P", "2d", 0.5, 0, 0.5]], "relaxed_in": "r²SCAN+rVV10", "starting_structure": "a calculated one from the Alexandria database"}, "values": {"host_band_gap_eV": 1.37, "stable_charges": [1, 0], "transition_levels": [{"charges": "+1/0", "above_valence_band_eV": 0.18, "below_conduction_band_eV": 1.19}], "formation_energy_with_fermi_level_at_valence_band_top_eV": {"+2": 0.86, "+1": 0.73, "0": 0.91, "-2": 4.43}, "formation_energy_with_fermi_level_in_mid_gap_eV": 0.91, "growth_for_these_energies": {"favours_the_defect": "most", "chemical_potentials_from_elements_at_0_K_eV": {"Bi": -0.46, "P": -1.29}, "in_equilibrium_with": ["the phases into which the crystal would decompose, in its place", "solid Ca₃Bi₂ from our own calculations", "solid Ca₃BiP from OQMD"]}, "unpaired_electrons": {"+1": 1, "0": 0}}, "ground_state": {"method": "r²SCAN+rVV10", "program": "our DFT code", "energy_above_hull_meV_per_atom": 6, "magnetic_order": "none"}, "notes_on_the_results": {"notes": ["Aligned by the mean electrostatic potential, HSE06's valence-band top lies 0.14 eV below r²SCAN+rVV10's, and its conduction-band bottom 0.06 eV below r²SCAN+rVV10's, whose gap is 1.28 eV with the supercell's settings. These values leave out spin–orbit coupling, which narrows the ground state's gap by 0.28 eV. Unless it is said below, a deep level stays put while those edges move, so its depth changes by that edge's shift.", "At the level (+1/0) the hole is localised on a pair of Bi that were 4.40 Å apart. Its energy is taken from the orbital that it empties, in the distorted cell with that orbital filled, since r²SCAN would spread it out, and moves with the valence-band top from r²SCAN to HSE06. In our tests holes that spread this far over their neighbours came out 0.2 to 0.3 eV too deep in a cell of the usual size. No negative state was found to be stable in the gap (though the crossing (0/−2) lies only 0.39 eV inside the conduction band).", "At a charge of 0, it has 6 Ca at 3.02 Å, where P had 6 Ca at 2.79 to 2.83 Å. At a charge of +1 the defect has the localised hole. It is shared by two Bi, which close from 4.40 to 4.16 Å and hold 36% and 21% of its orbital.", "At a charge of +2 it or the atoms near it can rearrange, but the best such structure that was found misses being stable by 0.13 eV where it comes nearest: it has 6 Ca at 3.05 to 3.20 Å and 1 Bi at 3.19 Å, where P had 6 Ca at 2.79 to 2.83 Å, and lies 0.5 Å off the site, and 2 Ca atoms have moved 0.6 to 0.8 Å away from the defect's site.", "These energies put the crystal 6 meV per atom above its competing phases of other formulas, which is within the functional's error, so it is taken as level with them, which narrows the chemical potentials' range or fixes them.", "The following capture's numbers are only for information, and aren't settled, since the carrier is loosely trapped, and in GaN such a one's emission came out 0.8 eV too low. At a charge of +1 the defect can capture an electron from the conduction-band bottom, which frees 1.19 eV. The atoms then move, by 5.9 amu^½ Å in mass-weighted distance, and give 0.32 eV to phonons, so the emission peaks at 0.87 eV. Of that relaxation, 0.10 eV is the correction for the cell's size, mostly for the ions' polarisation beyond it. The motion and its forces are only those within the cell. By the forces that set off that motion, the phonons' mean energy is 18 meV, and so the Huang–Rhys factor is 18. That makes the band 0.18 eV wide at half its height in the cold, and 0.31 eV at 300 K. The two states' parabolas cross 0.58 eV up, which is the classical barrier to capture without light. Any error in HSE06's gap passes into these energies.", "At a charge of −2, where it isn't stable, the last carriers may be the band's own, which only so small a cell holds near the defect. At a charge of +1 the hole is no deeper than so loose a carrier can come out too deep, so it may not be localised at all. An electron that might trap itself beside it wasn't sought. Only the nearest neighbours are listed, so longer bonds may be left out."]}, "run_times": {"this_property": ["Our DFT code, r²SCAN single point (20 atoms, 18 k-points): 19 s on 4 vCPUs (AMD EPYC).", "Our DFT code, r²SCAN single point (20 atoms, 72 k-points): 20 s on 16 vCPUs (AMD EPYC).", "Our DFT code, r²SCAN single point with band energies (20 atoms, 18 k-points, bands at 53 k-points): 23 s on 16 vCPUs (AMD EPYC).", "Our DFT code, r²SCAN single point with band energies (20 atoms, 18 k-points, bands at 5 k-points): 26 s on 4 vCPUs (AMD EPYC).", "Our DFT code, HSE06 single point (20 atoms, 24 k-points): 3.4 min on 32 vCPUs (Intel Xeon).", "Our DFT code, r²SCAN single point with band energies (20 atoms, 36 k-points, bands at 4 k-points): 7 s on 16 vCPUs (AMD EPYC).", "Our DFT code, r²SCAN DFPT Γ-point phonons, permittivity and Born charges with their ground state (20 atoms, 36 k-points, further k-points of its own for the field's response): 4.8 min on 16 vCPUs (Intel Xeon).", "pydefect, finite-size charge corrections, 19 runs: 1 to 4 s each on 4 vCPUs, summing to 40 s.", "Its runs, timed or not, include those on the perfect crystal, and any on an element, but not those behind its hull of competing phases."]}}